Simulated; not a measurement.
{"formula": "MnInCl2F", "space_group": "P4/mmm", "property": "magnetic ordering temperature, exchange couplings and magnons", "method": {"name": "r²SCAN+U (U = 1.7 eV on Mn) fit to collinear orders' energies, with a classical Monte Carlo", "program": "The DFT code and UppASD 6.0.2", "known_error": "On oxides and fluorides with a U it was mostly too low, and came within a quarter of the measured ordering temperature for 7 of 9 in our first test but only 1 of 11 in a second, where it gave 0.1 to 2 times the measured one, and it was far too high for a ferromagnetic iodide."}, "notes": ["The couplings are from the energies of collinear orders, with the relaxed crystal held. 16 runs were made, in cells of up to 20 atoms. The k-meshes have 18 to 54 points.", "The magnons are from linear spin-wave theory without anisotropy.", "The Curie–Weiss temperature is much rougher than an ordering temperature, and can have the wrong sign where couplings compete.", "A coupling's neighbours are the number of such pairs that an atom of its first site has, on average.", "With the same couplings, quantum spins S would have mean-field and Curie–Weiss temperatures (S + 1)/S times as large as these classical ones.", "With a U the couplings and magnons may still be too strong. Classical spins order too low, which can hide that in the temperature.", "The remaining notes are on the crystal's structure and ground state.", "In our tests on five chlorides and bromides, the gap in r²SCAN with a U was up to 1.5 eV too narrow. We have tested no fluoride, whose gap may be several eV too narrow.", "r²SCAN+U can choose the wrong magnetic order, or give one to a crystal that really has none."], "values": {"neel_temperature_K": 90, "mean_field_temperature_K": 131, "curie_weiss_temperature_K": -150, "model_keeps_the_order": true, "magnon_bandwidth_meV": 14, "fastest_magnon_speed_km_per_s": 6.7, "slowest_magnon_speed_km_per_s": 3.8, "mean_spins_with_what_they_induce_μB": {"Mn": 5.0}, "chief_couplings": [{"pair": "Mn–Mn", "distance_Å": 4.05, "neighbours": 2, "spins": "opposed", "J_meV": -4.17}, {"pair": "Mn–Mn", "distance_Å": 5.19, "neighbours": 4, "spins": "opposed", "J_meV": -6.99}, {"pair": "Mn–Mn", "distance_Å": 6.59, "neighbours": 8, "spins": "parallel", "J_meV": -0.21}, {"pair": "Mn–Mn", "distance_Å": 7.35, "neighbours": 4, "spins": "parallel", "J_meV": -0.18}, {"pair": "Mn–Mn", "distance_Å": 8.09, "neighbours": 2, "spins": "parallel", "J_meV": -0.02}]}, "structure": {"cell": {"a": 5.195, "c": 4.047}, "sites": [["Mn", "1a", 0, 0, 0], ["In", "1d", 0.5, 0.5, 0.5], ["Cl", "2f", 0, 0.5, 0], ["F", "1b", 0, 0, 0.5]], "relaxed_in": "r²SCAN+U (U = 1.7 eV on Mn)", "starting_structure": "a calculated one from the Alexandria database"}, "ground_state": {"method": "r²SCAN+U", "program": "dft", "energy_above_hull_meV_per_atom": 29, "magnetic_order": "antiferromagnetic"}, "notes_on_the_results": {"notes": ["They are fitted to E = −Σ J e·e over pairs of unit vectors, so a positive J favours parallel spins. There are 5 couplings, out to 8.1 Å, which take in those of longer bonds. The fit misses the energies by 0.01 meV per spin, where those energies span 36 meV per spin.", "All of one atom's couplings add up to: Mn +33.9 meV. In such a sum each counts as positive where it favours this order. In the model, parallel spins lie 36 meV per spin above this order, with the structure held.", "In the model this order is stable against every small turn, so no spiral, canting or other order lies lower."]}, "run_times": {"this_property": ["r²SCAN+U single point, 16 runs (spin-polarised): from 7 s (10 atoms, 36 k-points) to 19 s (20 atoms, 24 k-points) on 4 vCPUs (Intel Xeon), summing to 3.1 min.", "UppASD, classical Heisenberg Monte Carlo temperature scan with the model's ground state and spin waves (2 spins and 20 couplings per cell, supercells of some thousands of spins): 25 s on 16 vCPUs (AMD EPYC).", "Together these used 19 vCPU-minutes."]}}